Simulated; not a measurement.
{"material": "amorphous SiO₂/largely crystalline HfO₂ with an oxide layer of 50% Li and 50% Mg", "family": "dipole layers between amorphous silica and largely crystalline hafnia", "design": {"dopant": "Li", "codopant": "Mg", "share": 50}, "added_cations_1e14_per_cm2": {"Li": 3.63, "Mg": 3.63}, "method": "Learned potentials made this structure. NEP89 quenched the two films, and PET-MAD relaxed them, and then, with every mass set to 25 u, melted the middle of the stack at 5000 K, held it at 3200 K for 4.5 ps, cooled it to 1400 K in 9 ps and then to 100 K, and relaxed it. r²SCAN at 500 eV (PAW, Γ point, dipole correction) then relaxed it for up to 12 steps, towards 0.12 eV/Å. Atoms tagged 0 stayed where the potentials put them, and those tagged 2 moved as one body. The undoped stacks' and crystalline oxides' values were calculated beforehand in the DFT code, with the same PAW files. A threshold shift is the vacuum step of a blank, which is the same stack with a layer of HfO₂, less this stack's.", "check_against_measurements": "This method missed its check: for six elements, differences between mean shifts were 0.32 V off, where 0.25 was allowed and predicting no change gives 0.44. That supports a large change's direction, and not its size. The other quantities are unchecked. No measured shift was compared for Li.", "limits": "There is no silicon channel, gate metal or fixed charge, and the layer was put at the interface by hand. The potentials have no explicit long-range electrostatics. PET-MAD's energies favour large dipoles more than r²SCAN's do, so it probably exaggerates differences between layers. The slab's free faces can set its gap. The melt's height is fixed by an assumed volume for each oxide, which the added thickness mostly repeats.", "note": "This is one small glass. Its step scatters from glass to glass by 0.6 to 1.2 V, depending on the layer, so only the mean of many is a prediction. A state's shares are as the DFT code divides it among the atoms, and another division would give other shares.", "zero_of_the_shifts": "The blank only adds HfO₂ to HfO₂, which should shift nothing, yet its vacuum step lies 0.26 ± 0.05 V from that of the stack with no layer, for an unknown cause. So the zero of these shifts is unsure by about that much, and those from the blank were mostly more negative than the measured ones.", "threshold_shift_of_all_cells_V": {"mean": -0.678, "standard_error": 0.085, "cells": 128, "mean_from_the_stack_with_no_layer": -0.414}, "r2SCAN": {"vacuum_step_hafnia_less_silica_eV": -1.589, "slab_gap_eV": 3.539, "highest_filled_state_shares": {"Si": 0.04, "O": 0.94, "Hf": 0.0, "Mg": 0.02, "Li": 0.0}, "lowest_empty_state_shares": {"Si": 0.0, "O": 0.4, "Hf": 0.6, "Mg": 0.0, "Li": 0.0}, "threshold_shift_V": 0.348, "largest_force_left_eV_per_angstrom": 0.11, "dopants": {"Li": {"effective_coordination_number": 2.5, "oxygen_bond_angstrom": 1.929, "share_of_its_oxygens_on_Si": 0.7, "share_of_its_oxygens_on_Hf": 0.5}, "Mg": {"effective_coordination_number": 3.93, "oxygen_bond_angstrom": 1.981, "share_of_its_oxygens_on_Si": 0.79, "share_of_its_oxygens_on_Hf": 0.43}}, "Si_O_Si_bridges": 40, "oxygens_on_one_Si": 16, "O_O_bonds": 0}, "structure_from_the_learned_potentials": {"cell_angstrom": [10.5, 10.5, 28.0], "elements": "Si Si O O O O Si Si O Si Si Si O O Si O O O O O Si Si Si O Si Si O O Si Si O Si O O O O O Si Si O O O O O O O O O O O Si O Si O O O Si O O O Si O O O O O O O O Si Si O O O O O Hf Hf Hf O O O Hf O O O O O Hf O Hf O Hf O O O O Hf O O Hf O Hf Hf Hf O O Hf Hf O Hf O O O O O Hf O O O O O Hf Hf Hf O Hf O Hf O O O O O O Hf O O O O O Hf O Hf Mg O Mg Li Li Li O O O Li O Mg O Mg", "tags": "11101110100010000010101010011111000100001110011001001010010111100110010111211111121212222121212112221222111211222212111221212112221111222222112111111111111111", "positions_angstrom": [[0.223, 8.68, 13.668], [8.358, 0.837, 9.36], [1.883, 5.719, 9.726], [2.651, 1.291, 7.381], [10.371, 9.414, 12.263], [5.57, 8.68, 13.031], [2.706, 7.279, 14.236], [8.625, 1.405, 6.272], [3.829, 6.753, 13.18], [2.862, 2.906, 7.312], [1.826, 6.92, 8.665], [10.411, 3.842, 6.222], [1.381, 7.565, 13.356], [6.499, 3.457, 7.545], [7.624, 4.631, 7.589], [4.256, 3.054, 6.39], [7.015, 5.874, 6.766], [8.949, 10.359, 5.849], [8.872, 9.378, 18.425], [7.37, 8.236, 5.724], [0.265, 0.036, 11.177], [3.783, 0.12, 7.419], [2.547, 4.313, 10.163], [3.461, 9.398, 6.388], [4.74, 7.648, 12.104], [7.291, 8.768, 8.93], [8.755, 1.414, 7.915], [7.032, 1.524, 12.67], [9.217, 3.658, 13.947], [7.473, 2.748, 11.694], [0.173, 1.445, 11.952], [1.168, 2.627, 12.346], [2.096, 7.242, 5.519], [6.136, 8.044, 8.04], [7.091, 1.838, 5.786], [0.373, 3.276, 13.691], [9.135, 4.276, 7.135], [0.604, 6.722, 6.006], [6.324, 7.329, 6.576], [3.176, 3.6, 8.77], [2.61, 2.197, 12.915], [9.357, 7.793, 13.873], [8.002, 2.059, 10.324], [7.843, 4.937, 9.153], [9.776, 2.42, 5.64], [7.512, 8.033, 10.331], [1.662, 8.318, 9.441], [1.421, 3.504, 6.805], [3.222, 7.095, 7.842], [8.668, 3.621, 12.444], [3.409, 7.758, 6.363], [8.639, 8.682, 7.971], [8.885, 6.613, 14.861], [4.869, 7.239, 5.855], [3.77, 8.529, 11.105], [10.0, 7.893, 5.741], [8.78, 8.806, 6.322], [1.843, 10.415, 10.741], [7.026, 10.352, 9.178], [6.401, 3.867, 11.342], [3.711, 2.439, 14.122], [7.302, 6.356, 14.825], [1.365, 3.546, 11.022], [5.224, 0.85, 7.194], [3.758, 9.966, 8.88], [2.714, 2.822, 15.395], [3.846, 4.423, 11.012], [0.204, 5.249, 5.385], [0.657, 6.54, 7.623], [2.809, 9.307, 10.035], [5.748, 2.313, 6.673], [9.648, 0.04, 10.004], [8.641, 0.932, 16.937], [6.382, 2.528, 18.944], [7.949, 2.553, 22.609], [4.763, 3.592, 13.902], [7.774, 2.675, 17.198], [5.125, 4.262, 18.536], [5.02, 7.759, 18.431], [3.252, 8.152, 17.647], [0.861, 0.817, 16.934], [2.699, 6.058, 22.603], [7.518, 6.0, 17.232], [10.391, 2.556, 22.552], [6.056, 1.533, 16.612], [7.951, 6.052, 22.604], [2.692, 9.557, 22.607], [10.344, 7.808, 20.595], [9.096, 7.805, 22.182], [9.063, 7.121, 16.409], [6.509, 9.553, 21.082], [1.074, 2.586, 18.954], [9.096, 0.802, 22.184], [1.03, 6.067, 18.953], [7.622, 4.3, 20.792], [6.164, 7.582, 16.834], [7.023, 9.892, 14.981], [3.843, 0.804, 22.182], [5.095, 0.803, 20.597], [7.624, 0.8, 20.796], [2.21, 2.264, 17.31], [5.095, 7.802, 20.595], [3.843, 7.806, 22.179], [3.845, 4.305, 22.184], [10.055, 7.832, 18.469], [3.855, 2.717, 18.381], [1.257, 4.321, 17.02], [1.259, 6.058, 21.076], [6.57, 1.194, 14.593], [6.289, 6.073, 18.97], [6.509, 6.052, 21.081], [7.623, 7.804, 20.794], [5.095, 4.303, 20.599], [10.346, 0.804, 20.596], [5.81, 9.614, 18.796], [10.392, 6.057, 22.549], [2.203, 6.297, 17.326], [5.643, 6.482, 11.52], [3.879, 5.774, 18.223], [2.373, 7.808, 20.788], [2.374, 0.807, 20.79], [0.942, 9.541, 18.847], [6.508, 2.55, 21.082], [9.958, 0.651, 18.444], [1.256, 9.557, 21.077], [9.083, 2.596, 18.768], [5.085, 0.944, 18.288], [10.387, 9.557, 22.551], [1.26, 2.556, 21.079], [2.698, 2.557, 22.608], [8.881, 4.377, 16.96], [0.694, 9.583, 14.901], [8.954, 6.107, 18.757], [6.328, 4.341, 16.97], [5.134, 9.553, 22.55], [9.096, 4.301, 22.179], [5.14, 2.553, 22.556], [5.142, 6.057, 22.555], [7.944, 9.553, 22.615], [2.374, 4.306, 20.792], [3.374, 0.453, 17.287], [10.2, 4.322, 18.501], [10.346, 4.302, 20.594], [1.917, 9.518, 16.615], [5.032, 4.776, 12.431], [4.539, 1.038, 14.303], [6.285, 8.088, 14.859], [5.269, 3.817, 9.84], [7.864, 9.745, 16.761], [7.245, 9.029, 11.939], [2.403, 6.023, 15.249], [3.2, 8.611, 15.021], [0.895, 7.78, 16.91], [4.149, 9.818, 13.841], [8.238, 2.768, 14.915], [1.382, 4.345, 15.046], [9.65, 5.175, 14.505], [7.211, 6.069, 10.491]]}, "structure_after_r2SCAN": {"cell_angstrom": [10.5, 10.5, 28.0], "elements": "Si Si O O O O Si Si O Si Si Si O O Si O O O O O Si Si Si O Si Si O O Si Si O Si O O O O O Si Si O O O O O O O O O O O Si O Si O O O Si O O O Si O O O O O O O O Si Si O O O O O Hf Hf Hf O O O Hf O O O O O Hf O Hf O Hf O O O O Hf O O Hf O Hf Hf Hf O O Hf Hf O Hf O O O O O Hf O O O O O Hf Hf Hf O Hf O Hf O O O O O O Hf O O O O O Hf O Hf Mg O Mg Li Li Li O O O Li O Mg O Mg", "tags": "11101110100010000010101010011111000100001110011001001010010111100110010111211111121212222121212112221222111211222212111221212112221111222222112111111111111111", "positions_angstrom": [[0.256, 8.799, 13.586], [8.298, 0.895, 9.355], [1.919, 5.741, 9.738], [2.651, 1.291, 7.381], [10.45, 9.455, 12.147], [5.606, 8.754, 12.915], [2.736, 7.411, 14.18], [8.625, 1.405, 6.272], [3.853, 6.846, 13.141], [2.862, 2.906, 7.312], [1.826, 6.92, 8.665], [10.411, 3.842, 6.222], [1.381, 7.639, 13.335], [6.499, 3.457, 7.545], [7.624, 4.631, 7.589], [4.256, 3.054, 6.39], [7.015, 5.874, 6.766], [8.949, 10.359, 5.849], [8.892, 9.607, 18.3], [7.37, 8.236, 5.724], [0.252, 0.144, 11.123], [3.783, 0.12, 7.419], [2.521, 4.304, 10.152], [3.461, 9.398, 6.388], [4.704, 7.754, 12.019], [7.291, 8.768, 8.93], [8.755, 1.414, 7.915], [6.967, 1.741, 12.592], [9.206, 3.836, 13.839], [7.456, 2.926, 11.604], [0.145, 1.497, 11.989], [1.128, 2.71, 12.31], [2.096, 7.242, 5.519], [6.136, 8.044, 8.04], [7.091, 1.838, 5.786], [0.356, 3.424, 13.63], [9.135, 4.276, 7.135], [0.604, 6.722, 6.006], [6.324, 7.329, 6.576], [3.176, 3.6, 8.77], [2.588, 2.316, 12.856], [9.347, 7.979, 13.777], [7.889, 2.162, 10.241], [7.843, 4.937, 9.153], [9.776, 2.42, 5.64], [7.526, 8.028, 10.325], [1.644, 8.332, 9.426], [1.421, 3.504, 6.805], [3.222, 7.095, 7.842], [8.702, 3.755, 12.32], [3.409, 7.758, 6.363], [8.639, 8.682, 7.971], [8.875, 6.796, 14.755], [4.869, 7.239, 5.855], [3.652, 8.692, 11.175], [10.0, 7.893, 5.741], [8.78, 8.806, 6.322], [1.792, 10.561, 10.59], [7.026, 10.352, 9.178], [6.418, 4.101, 11.302], [3.693, 2.561, 14.049], [7.293, 6.542, 14.711], [1.285, 3.561, 10.942], [5.224, 0.85, 7.194], [3.758, 9.966, 8.88], [2.707, 3.025, 15.298], [3.78, 4.344, 11.066], [0.204, 5.249, 5.385], [0.657, 6.54, 7.623], [2.745, 9.377, 10.005], [5.748, 2.313, 6.673], [9.583, 0.142, 10.02], [8.66, 1.162, 16.815], [6.39, 2.766, 18.837], [7.954, 2.793, 22.497], [4.83, 3.648, 13.848], [7.782, 2.9, 17.082], [5.13, 4.489, 18.426], [5.036, 7.991, 18.32], [3.265, 8.376, 17.545], [0.876, 1.027, 16.813], [2.704, 6.297, 22.491], [7.521, 6.222, 17.135], [10.396, 2.796, 22.44], [6.055, 1.754, 16.517], [7.956, 6.291, 22.492], [2.698, 9.796, 22.494], [10.35, 8.048, 20.483], [9.101, 8.045, 22.07], [9.073, 7.326, 16.29], [6.514, 9.792, 20.97], [1.071, 2.796, 18.846], [9.102, 1.042, 22.072], [1.037, 6.295, 18.85], [7.627, 4.539, 20.68], [6.185, 7.812, 16.732], [6.996, 10.106, 14.864], [3.848, 1.044, 22.07], [5.1, 1.043, 20.485], [7.629, 1.04, 20.684], [2.216, 2.475, 17.212], [5.101, 8.042, 20.483], [3.848, 8.046, 22.067], [3.85, 4.545, 22.072], [10.068, 8.063, 18.358], [3.861, 2.952, 18.266], [1.249, 4.529, 16.93], [1.264, 6.298, 20.964], [6.502, 1.402, 14.494], [6.306, 6.306, 18.864], [6.514, 6.292, 20.969], [7.628, 8.044, 20.682], [5.1, 4.543, 20.487], [10.352, 1.044, 20.484], [5.812, 9.848, 18.694], [10.397, 6.297, 22.437], [2.223, 6.521, 17.245], [5.486, 6.574, 11.319], [3.902, 6.014, 18.128], [2.378, 8.048, 20.676], [2.379, 1.047, 20.678], [0.955, 9.769, 18.742], [6.513, 2.79, 20.97], [9.975, 0.887, 18.32], [1.262, 9.797, 20.965], [9.084, 2.825, 18.654], [5.088, 1.176, 18.182], [10.392, 9.797, 22.439], [1.265, 2.796, 20.967], [2.703, 2.796, 22.496], [8.89, 4.605, 16.847], [0.737, 9.76, 14.77], [8.962, 6.34, 18.653], [6.331, 4.574, 16.864], [5.139, 9.792, 22.437], [9.101, 4.541, 22.067], [5.145, 2.792, 22.444], [5.147, 6.296, 22.443], [7.95, 9.793, 22.502], [2.379, 4.546, 20.68], [3.386, 0.676, 17.191], [10.2, 4.548, 18.388], [10.351, 4.542, 20.482], [1.948, 9.73, 16.494], [4.984, 4.909, 12.402], [4.473, 1.135, 14.247], [6.275, 8.288, 14.77], [5.193, 3.841, 9.864], [7.901, 9.976, 16.61], [7.309, 9.024, 11.906], [2.453, 6.17, 15.205], [3.238, 8.764, 14.914], [0.916, 7.998, 16.801], [4.14, 9.947, 13.637], [8.213, 2.983, 14.812], [1.364, 4.538, 14.961], [9.638, 5.362, 14.375], [7.142, 6.056, 10.461]]}, "run_times": ["melt and quench of 2 cells with the learned potential PET-MAD, 64 runs (158 atoms): 2,810 to 4,881 s each on 4 vCPUs (AMD EPYC, Intel Xeon).", "r²SCAN relaxation, 128 runs (158 atoms): 86 to 916 s each on 16 vCPUs (AMD EPYC, Intel Xeon).", "HSE06 single point, 4 runs (158 atoms): 367 to 1,049 s each on 16 vCPUs (AMD EPYC, Intel Xeon)."]}